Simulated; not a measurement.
{"formula": "Ba2CaPo3", "space_group": "P-3m1", "property": "electric field gradients and quadrupole couplings", "method": {"name": "r²SCAN+rVV10", "program": "dft", "known_error": "In our tests on 74 crystals, 83 quadrupole couplings of various elements lay typically 10% from the measured ones, and within 25% four times in five, though small ones can be far off."}, "notes": ["The gradients are for atoms at rest. Vzz is the tensor's principal value of largest size. A coupling is the size of eQVzz/h, for the isotope's tabulated quadrupole moment Q (Stone, IAEA, INDC(NDS)-0833, 2021). A site's number counts its element's sites in the structure's order.", "Spin–orbit coupling is left out, which can move the gradients at and beside Po. In our tests it moved some heavy elements' by next to nothing, and Bi's in Bi₂Se₃ by over half.", "We haven't compared a gradient at Po1 and Po2 with measurement, so the known error doesn't cover it.", "The remaining notes are on the crystal's structure and ground state.", "Nearly all the compounds of Po from which the hull is built are copies of like elements' compounds, so a missing competing phase is likelier than usual.", "Without spin–orbit coupling, the gap in r²SCAN+rVV10 of a compound of Pb, Bi or Po can be far wider than the real one, as it is in PbTe and Bi₂Te₃.", "With spin–orbit coupling a gap in r²SCAN+rVV10 is usually too narrow, so it needn't be nearer the real one than the gap without."], "structure": {"cell": {"a": 4.898, "c": 12.031}, "sites": [["Ba", "2d", "1/3", "2/3", 0.3231], ["Ca", "1a", 0, 0, 0], ["Po", "1b", 0, 0, 0.5], ["Po", "2d", "1/3", "2/3", 0.8547]], "relaxed_in": "r²SCAN+rVV10", "starting_structure": "a guess, made by putting other elements into another crystal's structure, with its cell estimated from like compounds, by learned potentials and a fit to DFT's volumes"}, "values": {"sites": {"Ba": {"Vzz_1e21_V_per_m2": -1.06, "asymmetry": 0.0, "Vzz_axis": "along c", "isotope": "137Ba", "quadrupole_coupling_size_MHz": 6.05, "highest_NQR_line_MHz": 3.03}, "Ca": {"Vzz_1e21_V_per_m2": 0.45, "asymmetry": 0.0, "isotope": "43Ca", "quadrupole_coupling_size_MHz": 0.44, "highest_NQR_line_MHz": 0.094}, "Po1": {"Vzz_1e21_V_per_m2": 5.01, "asymmetry": 0.0}, "Po2": {"Vzz_1e21_V_per_m2": -4.99, "asymmetry": 0.0}}}, "ground_state": {"method": "r²SCAN+rVV10", "program": "dft", "energy_above_hull_meV_per_atom": 19, "magnetic_order": "none"}, "run_times": {"this_property": ["r²SCAN+rVV10 single point with electric field gradients (6 atoms, 144 k-points): 7 s on 4 vCPUs (AMD EPYC)."]}}